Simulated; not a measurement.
{"formula": "Y3Cu4Ge2", "space_group": "P-62m", "property": "plasma frequency and Fermi velocity", "method": {"name": "r²SCAN", "program": "The DFT code and BoltzTraP2 26.3.1", "known_error": "In our tests on 28 metals, its plasma frequencies missed the measured ones by 13% in the median and were mostly too high, most of all in the magnets Fe and FeSn, at 1.7 and 2.6 times the measured."}, "notes": ["BoltzTraP2 interpolated the bands from 126 irreducible k-points. The sums over the Fermi surface are at 300 K, without spin–orbit coupling. The plasma frequency is Drude's, unscreened. All electrons are taken to have one mean free path λ, which isn't calculated. Correlations that make electrons heavier are left out."], "values": {"plasma_frequency_eV": 3.83, "rms_fermi_velocity_1e5_m_per_s": 4.72, "resistivity_times_mean_free_path_1e-16_ohm_m2": 16.6, "lowest_plasma_frequency_eV": 3.53, "highest_plasma_frequency_eV": 4.37, "resistivity_times_mean_free_path_along_best_axis_1e-16_ohm_m2": 11.6, "resistivity_times_mean_free_path_along_worst_axis_1e-16_ohm_m2": 21.2}, "structure": {"cell": {"a": 6.81, "c": 4.102}, "sites": [["Y", "3f", 0.4066, 0, 0], ["Cu", "1a", 0, 0, 0], ["Cu", "3g", 0.7692, 0, 0.5], ["Ge", "2d", "1/3", "2/3", 0.5]], "relaxed_in": "r²SCAN", "starting_structure": "a calculated one from the Alexandria database"}, "ground_state": {"method": "r²SCAN", "program": "dft", "energy_above_hull_meV_per_atom": 56, "magnetic_order": "none"}, "notes_on_the_results": {"notes": ["The plasma frequency is 3.53 eV in the ab plane and 4.37 along c, with a root mean square of 3.83. On their own k-mesh, these sums have 0.46 states per eV and atom at the Fermi level.", "The resistivity times λ is 21.2 × 10⁻¹⁶ Ω m² in the ab plane and 11.6 along c, with a harmonic mean of 16.6."]}, "run_times": {"this_property": ["r²SCAN single point with band energies, 2 runs (9 atoms, 360 k-points): 23 s (bands at 48 k-points) and 34 s (bands at 126 k-points) on 4 vCPUs (AMD EPYC).", "r²SCAN single point with band energies (9 atoms, 360 k-points, bands at 320 k-points): 25 s on 16 vCPUs (AMD EPYC).", "BoltzTraP2, band interpolation and Boltzmann transport, 2 runs (9 atoms, 4 bands): 5 s (48 irreducible k-points) and 5 s (126 irreducible k-points) on 4 vCPUs (AMD EPYC).", "Together these used 11 vCPU-minutes."]}}